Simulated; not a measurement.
{"formula": "GaAm3O6", "space_group": "Cmc2_1", "property": "magnetic ordering temperature, exchange couplings and magnons", "method": {"name": "r²SCAN fit to collinear orders' energies, with a classical Monte Carlo", "program": "The DFT code and UppASD 6.0.2", "known_error": "Our tests had too few crystals with such spins to give its error."}, "notes": ["The couplings are from the energies of collinear orders, with the relaxed crystal held. 22 runs were made, in cells of up to 40 atoms. The k-meshes have 32 to 72 points.", "The Curie–Weiss temperature is much rougher than an ordering temperature, and can have the wrong sign where couplings compete.", "With the same couplings, quantum spins S would have mean-field and Curie–Weiss temperatures (S + 1)/S times as large as these classical ones.", "An element's sites are numbered as they come in the structure.", "The remaining notes are on the crystal's structure and ground state.", "Nearly all the compounds of Am from which the hull is built are copies of like elements' compounds, so a missing competing phase is likelier than usual.", "A partly filled 5f shell has several states in r²SCAN, and a calculation can end in one that is up to 0.1 eV per atom above the lowest, with another gap and another ranking of the magnetic orders. In our tests against measurement, r²SCAN bound trivalent americium too weakly, by about 0.8 eV for each Am atom, and tetravalent by 0.4. So it can make americium divalent where it really isn't.", "The ground state's moments on americium are the spins alone, without the orbital moments that spin–orbit coupling brings. In trivalent americium, the usual kind, the orbital moment cancels the spin, so americium may really have no moment.", "r²SCAN puts the filled 5f levels of americium too high and the empty ones too low, so the real gap may be much wider than r²SCAN's, as it was by 1.5 to 2 eV in our tests of three dioxides.", "The ground state's two gaps alone don't show whether spin–orbit coupling has inverted the bands.", "With spin–orbit coupling a gap in r²SCAN is usually too narrow, unless the bands are inverted, so it needn't be nearer the real one than the gap without.", "r²SCAN can choose the wrong magnetic order, or give one to a crystal that really has none."], "values": {"curie_temperature_K": null}, "structure": {"cell": {"a": 9.13, "b": 11.497, "c": 5.555}, "sites": [["Ga", "4a", 0, 0.1911, 0], ["Am", "4a", 0, 0.3938, 0.4239], ["Am", "8b", 0.1927, 0.1058, 0.4622], ["O", "4a", 0, 0.0417, 0.1289], ["O", "4a", 0, 0.2141, 0.6733], ["O", "8b", 0.1525, 0.262, 0.1724], ["O", "8b", 0.1591, 0.4848, 0.6948]], "relaxed_in": "r²SCAN", "starting_structure": "a guess, made by putting other elements into another crystal's structure, with its cell estimated from like compounds, by learned potentials and a fit to DFT's volumes"}, "ground_state": {"method": "r²SCAN", "program": "dft", "energy_above_hull_meV_per_atom": 0, "magnetic_order": "ferromagnetic"}, "notes_on_the_results": {"notes": ["Because of the f moments of Am, none of the figures below is given as a value.", "They are fitted to E = −Σ J e·e over pairs of unit vectors, so a positive J favours parallel spins. There are 16 couplings, out to 6.3 Å, which take in those of longer bonds. Of the couplings, 7 are too small to tell from none, and taken as none. The fit misses the energies by 0.26 meV per spin, where those energies span 17 meV per spin. So large a misfit could hide weak couplings that matter, so the results are rough. The spins are Am1 6.0 and Am2 6.0 μB, by the orders' net moments. Spin–orbit coupling is left out, and the functional describes the f moments of Am badly, so what follows may be far from the truth.", "The chief couplings in meV, each with the first atom's number of such neighbours: Am2–Am2 +1.47 (1 at 3.52 Å), +2.92 (2 at 3.69 Å), +2.69 (2 at 4.45 Å), +0.82 (2 at 5.10 Å), +0.28 (2 at 6.29 Å); Am1–Am1 +1.03 (2 at 3.70 Å); Am1–Am2 +1.83 (2 at 3.72 Å), +3.08 (2 at 3.75 Å), +5.03 (2 at 4.10 Å).", "All of one atom's couplings add up to: Am1 +22.0, Am2 +24.8 meV.", "In the model this order is stable against every small turn, so no spiral, canting or other order lies lower.", "In a classical Monte Carlo (UppASD) it orders at 69 K, against 93 K in mean field. The Curie–Weiss temperature is +92 K for these classical spins.", "Magnons, by UppASD's linear spin-wave theory without anisotropy: their band is 12 meV wide, and the stiffness D of ħω = Dq² is 19 meV Å², the geometric mean of three principal values that run from 17 to 22. That is an exchange stiffness A of 0.96 pJ/m."]}, "run_times": {"this_property": ["r²SCAN single point, 2 runs (20 atoms, 72 k-points, spin-polarised): 3.9 to 4.5 min each on 4 vCPUs (Intel Xeon).", "r²SCAN single point, 20 runs (spin-polarised): from 37 s (20 atoms, 72 k-points) to 3.8 min (40 atoms, 32 k-points) on 16 vCPUs, summing to 38 min.", "UppASD, classical Heisenberg Monte Carlo temperature scan with the model's ground state and spin waves (6 spins and 32 couplings per cell, supercells of some thousands of spins): 19 s on 16 vCPUs (AMD EPYC).", "Together these used 11 vCPU-hours."]}}